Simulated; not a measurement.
{"formula": "MgAu5Sb", "space_group": "P4/mmm", "property": "Mössbauer parameters", "of": {"nucleus": "121Sb"}, "method": {"name": "r²SCAN", "program": "dft", "known_error": "In our tests its isomer shifts missed 16 measured ones by 0.5 mm/s on average, and its quadrupole couplings missed 83 measured ones of various elements, three of them Sb's, by 10% in the median."}, "notes": ["The parameters are for atoms at rest. Velocities are for the γ ray of 37.13 keV. The coupling is eQVzz, for the ground level's tabulated quadrupole moment Q of −543 mb (Stone, IAEA, INDC(NDS)-0833, 2021).", "The isomer shift is against InSb, from the density at the nucleus by a straight line that is fitted to the measured shifts of 16 sites. In our tests that line put InSb itself at +0.47 mm/s, and not at zero. How well it ranks similar crystals hasn't been tested.", "Spin–orbit coupling is left out, which can move the gradients at and beside Au and Sb. In our tests it moved some heavy elements' by next to nothing, and Bi's in Bi₂Se₃ by over half."], "structure": {"cell": {"a": 4.085, "c": 8.237}, "sites": [["Mg", "1a", 0, 0, 0], ["Au", "1c", 0.5, 0.5, 0], ["Au", "4i", 0, 0.5, 0.2498], ["Sb", "1d", 0.5, 0.5, 0.5]], "relaxed_in": "r²SCAN", "starting_structure": "a calculated one from the Alexandria database"}, "values": {"sites": {"Sb": {"isomer_shift_mm_per_s": -2.32, "quadrupole_coupling_mm_per_s": -3.67, "Vzz_1e21_V_per_m2": 8.37, "asymmetry": 0, "Vzz_axis": "along c"}}}, "ground_state": {"method": "r²SCAN", "program": "dft", "energy_above_hull_meV_per_atom": 69, "magnetic_order": "none"}, "notes_on_the_results": {"notes": ["By Löwdin's projections, Sb's valence shell holds 1.87 s and 3.52 p electrons, of which the p orbital along the axis of Vzz holds 1.14 electrons, and the two across it 1.19 each on average. These counts move charge from anions to cations, so they compare only between sites with like neighbours, and to about 0.03 electron. In our tests an imbalance of under 0.2 electron followed the gradient poorly. In a few test crystals an s electron was worth about −19 mm/s of shift, and a p electron +1."]}, "run_times": {"this_property": ["r²SCAN single point with electric field gradients (7 atoms, 2,744 k-points): 14 s on 16 vCPUs (AMD EPYC).", "r²SCAN single point with electric field gradients (7 atoms, 1,352 k-points): 24 s on 4 vCPUs (AMD EPYC).", "r²SCAN single point (7 atoms, 648 k-points): 19 s on 4 vCPUs (AMD EPYC).", "Together these used 6.6 vCPU-minutes."]}}